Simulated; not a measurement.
{"formula": "Ba2VSi2O8", "space_group": "P4bm", "property": "band gap and magnetic moments under pressure", "method": {"name": "r²SCAN+U (U = 1 eV on V), from cells of slightly less and more volume with the shape and atoms relaxed, at 0 K", "program": "dft", "known_error": "In our tests of r²SCAN on nine mostly stiff crystals without moments, the gap's dE/d ln V was on average 1.0 eV from the measured one and its dE/dP 7 meV per GPa, though a soft crystal's error per GPa can be many times that, and those tests say nothing of a magnet's slopes."}, "notes": ["The remaining notes are on the crystal's structure and ground state.", "r²SCAN+U can choose the wrong magnetic order, or give one to a crystal that really has none.", "A U can give moments to a compound with one d electron that really has none, as it does the metal SrVO₃, and VO₂, whose ions really pair."], "caution": "Some of these results are doubtful; see the notes after them.", "structure": {"cell": {"a": 8.506, "c": 5.229}, "sites": [["Ba", "4c", 0.1717, 0.6717, 0], ["V", "2a", 0, 0, 0.461], ["Si", "4c", 0.3704, 0.8704, 0.4778], ["O", "2a", 0, 0, 0.7722], ["O", "2b", 0.5, 0, 0.3656], ["O", "4c", 0.3714, 0.8714, 0.7826], ["O", "8d", 0.0775, 0.2055, 0.3456]], "relaxed_in": "r²SCAN+U (U = 1 eV on V)", "starting_structure": "a measured one from the Crystallography Open Database"}, "values": {"gap_slope_with_pressure_meV_per_GPa": 0.9, "gap_slope_with_log_volume_eV": -0.07, "least_direct_gap_slope_with_log_volume_eV": 0.03, "log_moment_slope_with_log_volume": 0.2, "hydrostatic_bulk_modulus_GPa": 83.2}, "ground_state": {"method": "r²SCAN+U", "program": "dft", "energy_above_hull_meV_per_atom": 0, "band_gap_eV": 2.42, "magnetic_order": "antiferromagnetic", "kind_of_order_is_decided_in_this_method": false}, "notes_on_the_results": {"notes": ["With 2% less and more volume (steps of 0.02 in ln V), and the shape and atoms relaxed, in the same magnetic order, the pressure changes by +1.72 and −1.60 GPa, which is a bulk modulus of 83.2 GPa. Each 1% of volume changes a by 0.18% and c by 0.63%.", "The r²SCAN+U gap changes by +1 meV when squeezed and by −2 meV when stretched, so dE/d ln V is −0.07 eV and dE/dP is 0.9 meV per GPa.", "The least direct gap changes by 0 meV when squeezed and by +1 meV when stretched, so its dE/d ln V is 0.03 eV and its dE/dP is −0.3 meV per GPa.", "The integral of the spin density's size, which is 0.10 μB per atom, changes by −0.40% when squeezed and by +0.41% when stretched, so d ln m/d ln V is 0.20.", "A slope of under 1 eV in the volume is within the method's error, so even its sign is unsure.", "The remaining notes are on the crystal's structure and ground state.", "The magnetic order is undecided, since the lowest states are too close to rank with confidence.", "The gap depends on the order: in r²SCAN+U and on the same k-points, another state, with a net moment of 1.0 μB per formula unit, has a gap that is 0.10 eV narrower."]}, "run_times": {"this_property": ["r²SCAN+U relaxation in a fixed cell, 5 runs (26 atoms, 90 k-points, spin-polarised): from 28 s (2 steps) to 58 s (5 steps) on 16 vCPUs (AMD EPYC), summing to 3.4 min.", "r²SCAN+U single point with band energies, 3 runs (26 atoms, 90 k-points, bands at 36 k-points, spin-polarised): 32 to 36 s each on 16 vCPUs (AMD EPYC), summing to 1.7 min.", "Together these used 82 vCPU-minutes."]}}